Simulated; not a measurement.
{"title": "On GaF₃(01-12) at its fivefold site, one Ga atom takes 2 NMe₂ in exchange for the surface's halide", "sort": "ligand exchange", "process": "A model of a step in thermal atomic layer etching. Materials and reagents are varied systematically, so this pair needn't be a known or workable etch.", "surface": "GaF₃(01-12) at its fivefold site. The reacting atom is one of the top Ga atoms, chosen for its low coordination. It starts with 5 F as neighbours, of which no F is terminal.", "notation": "Each energy is that of its equation's right side less the left, so it's negative where energy is released. What isn't in square brackets is a gas. NMe₂ is dimethylamide.", "series": [{"series": "On fluorides and fluorinated surfaces, a metal atom takes 2 NMe₂ in exchange for the surface's halide", "what_changes": "the surface", "here": "GaF₃(01-12) at its fivefold site"}, {"series": "On surfaces of GaF₃, a metal atom takes 2 NMe₂ in exchange for the surface's halide", "what_changes": "the face or the site", "here": "GaF₃(01-12) at its fivefold site"}, {"series": "On the fivefold site of the (01-12) face of a trifluoride of corner-sharing octahedra, a metal atom takes 2 NMe₂ in exchange for the surface's halide", "what_changes": "the compound", "here": "GaF₃"}, {"series": "On GaF₃(01-12) at its fivefold site, one Ga atom takes 2 of an anionic ligand in exchange for the surface's halide", "what_changes": "the ligand", "here": "NMe₂"}, {"series": "On GaF₃(01-12) at its fivefold site, one Ga atom takes one NMe₂ after another", "what_changes": "their number", "here": 2}], "method": {"slab": "The slab was cut from the crystal, at r²SCAN+rVV10's lattice, as a stoichiometric and nonpolar one whose ending the learned potential PET-MAD chose. Both its sides were relaxed in r²SCAN+rVV10 before its lowest atoms were held. For this record DFT relaxed all but the 56 held atoms of the slab's 192 (Ga₄₈F₁₄₄), in a periodic cell of 14.21 by 14.21 Å at 86° (2.01 nm²) that is 30 Å high.", "dft": "Plane-wave PAW DFT in our DFT code, with a cutoff of 570 eV (around which the plane waves fade out), the Γ point alone, Gaussian smearing of 0.02 eV and a dipole correction. Each gas is one molecule in a box, at the same cutoff. Structures were converged on r²SCAN+rVV10's own forces, to 0.03 eV/Å unless a doubt says otherwise, by our optimiser, in which a learned potential only chooses the next point. Each energy is then a single point with a search for lower electronic states, magnetic ones included. The values in HSE06-D3(BJ), rev-vdW-DF2, RPBE and ωB97M-V are such single points on r²SCAN+rVV10's structures, and not those methods' own minima or saddles. RPBE has no dispersion term, so can put a state that dispersion binds, as it does a large adsorbed molecule, far too high.", "search": "Each changed surface was searched with the potential PET-MAD-S 1.6, learned from r²SCAN without spin, with D3(BJ) added, in 144 to 480 relaxations from random starts, short hot dynamics, ligands placed anew and hops of anions. Only forms in which every ligand is whole and bonded to the reacting atom, and no other metal atom has moved by over 1.6 Å, were counted. Those counts include a deeper search, from new starts and with more moves of anions, for the surface with 2 NMe₂ on its Ga atom and 2 F fewer and the surface without its Ga atom and 3 F. For the surface with 1 NMe₂ on its Ga atom and 1 F fewer, DFT also relaxed a form that was found from another start. The vacancy was also searched without the limit on moves. More starts were then made from these states' forms and their relatives' (with other ligands, or more or fewer, on this slab or a like one), and most were first relaxed and ranked with a second learned potential. Such a start led DFT to the given form of [the surface with 2 NMe₂ on its Ga atom and 2 F fewer] and [the surface without its Ga atom and 3 F, with its other metal atoms free to change sites]. This record's counts and times leave out that ranking, and the starts that weren't kept. Molecules' shapes and spins were searched with the learned potential OrbMol-v2. DFT relaxed the lowest one or few of each, and its own lowest is given. A lower form may exist.", "crystal": "The bulk crystal is GaF₃ in the space group R-3c, relaxed in r²SCAN+rVV10, with a 5×5×5 mesh of k-points."}, "known_errors": ["This sort missed our check against the temperatures at which chlorosilanes and TiCl₄ begin to etch fluoride powders, which tests only an order. Over 17 cases, the energy of an atom's whole removal from one flat face in r²SCAN+rVV10 put 28 of 38 like pairs (74%) in the measured order, where the mark was 75% and chance gives 50%. Those cases rest on seven slabs, and no other ligand or sort of surface was tested.", "A search with twice the effort and another seed led DFT to a form of one of the changed surfaces over 0.1 eV lower in 11 of 46 repeated cases (by up to 1.33 eV). Those repeats were made without any deeper search. On halides, slabs with 1.5 to 2.1 times the atoms changed 12 cases' energies by 0.076 eV on average (2.1% of their mean size), and by at most 0.22. VASP, on the same structures and where it found the same total moments, changed 26 cases' energies by 0.035 eV on average (1.3% of their mean size), and by at most 0.18. A finer k-mesh changed 24 cases' energies by 0.007 eV on average (0.2% of their mean size), and by at most 0.08.", "With two or more ligands on the atom, one search alone can miss a far lower form. ", "Molecules and crystals passed our check of the changes between like cases, against measured or tabulated enthalpies, which include the vibrations that these energies lack. r²SCAN+rVV10's mean errors, with their shares of the enthalpies' mean size, were 0.17 eV (5%) for 19 sublimations of halides, 0.10 eV (9%) for 13 gaseous dimers and adducts, 0.31 eV (33%) for 9 gas reactions that each exchange two to four F for Cl (half of it from InF₃ alone) and 0.33 eV (35%) for 4 reactions that form gaseous acetylacetonates. In the first two groups its values mostly lie above the enthalpies. On r²SCAN+rVV10's structures the four shares were 4, 8, 50 and 52% in HSE06-D3(BJ); 11, 10, 39 and 46% in rev-vdW-DF2; 43, 42, 41 and 53% in RPBE; 4, 5, 35 and 24% in ωB97M-V.", "Energies are electronic ones, extrapolated to no smearing, with no zero-point, thermal or entropy terms and no spin–orbit coupling. They hold for this slab and coverage, and the slab's size wasn't varied for this case.", "These are differences between minima. No barrier was calculated, nor any decomposition of the ligands, and each gas is the one written molecule, though some would condense or form larger ones."], "values": [{"quantity": "energy to take up the last ligand from its acid", "definition": "[the surface with 1 NMe₂ on its Ga atom and 1 F fewer] + HNMe₂ → [the surface with 2 NMe₂ on its Ga atom and 2 F fewer] + HF", "eV": {"r²SCAN+rVV10": 0.62, "HSE06-D3(BJ)": 0.46, "rev-vdW-DF2": 0.29, "RPBE": 0.68, "ωB97M-V": 0.49}, "agreement": "The 4 methods with dispersion agree on the sign, and span 0.33 eV, or 53% of r²SCAN+rVV10's value. RPBE, without dispersion, has the same sign as r²SCAN+rVV10."}, {"quantity": "energy for the atom to leave with its ligands", "definition": "[the surface with 2 NMe₂ on its Ga atom and 2 F fewer] → [the surface without its Ga atom and 3 F] + GaF(NMe₂)₂", "eV": {"r²SCAN+rVV10": 4.71, "HSE06-D3(BJ)": 4.2, "rev-vdW-DF2": 3.97, "RPBE": 1.64, "ωB97M-V": 4.63}, "agreement": "The 4 methods with dispersion agree on the sign, and span 0.74 eV, or 16% of r²SCAN+rVV10's value. RPBE, without dispersion, has the same sign as r²SCAN+rVV10."}, {"quantity": "energy for the atom to leave as its plain halide", "definition": "[the starting surface] → [the surface without its Ga atom and 3 F] + GaF₃", "eV": {"r²SCAN+rVV10": 4.76, "HSE06-D3(BJ)": 4.23, "rev-vdW-DF2": 3.73, "RPBE": 2.28, "ωB97M-V": 4.55}, "agreement": "The 4 methods with dispersion agree on the sign, and span 1.03 eV, or 22% of r²SCAN+rVV10's value. RPBE, without dispersion, has the same sign as r²SCAN+rVV10."}, {"quantity": "energy of the whole removal from this site", "definition": "[the starting surface] + 2 HNMe₂ → [the surface without its Ga atom and 3 F] + GaF(NMe₂)₂ + 2 HF", "eV": {"r²SCAN+rVV10": 5.53, "HSE06-D3(BJ)": 4.91, "rev-vdW-DF2": 4.41, "RPBE": 3.26, "ωB97M-V": 5.27}, "agreement": "The 4 methods with dispersion agree on the sign, and span 1.12 eV, or 20% of r²SCAN+rVV10's value. RPBE, without dispersion, has the same sign as r²SCAN+rVV10."}, {"quantity": "energy of the vacancy's healing", "definition": "[the surface without its Ga atom and 3 F] → [the surface without its Ga atom and 3 F, with its other metal atoms free to change sites]", "eV": {"r²SCAN+rVV10": -1.06, "HSE06-D3(BJ)": -1.05, "rev-vdW-DF2": -1.06, "RPBE": -1.36, "ωB97M-V": -1.1}, "agreement": "The 4 methods with dispersion agree on the sign, and span 0.05 eV, or 5% of r²SCAN+rVV10's value. RPBE, without dispersion, has the same sign as r²SCAN+rVV10."}, {"quantity": "energy of the whole removal from the bulk crystal", "definition": "[one Ga atom's share of the bulk crystal] + 2 HNMe₂ → GaF(NMe₂)₂ + 2 HF", "eV": {"r²SCAN+rVV10": 3.7, "HSE06-D3(BJ)": 3.2, "rev-vdW-DF2": 2.9, "RPBE": 2.12, "ωB97M-V": 3.47}, "agreement": "The 4 methods with dispersion agree on the sign, and span 0.80 eV, or 22% of r²SCAN+rVV10's value. RPBE, without dispersion, has the same sign as r²SCAN+rVV10."}, {"quantity": "dimerisation energy of the product", "definition": "2 GaF(NMe₂)₂ → (GaF(NMe₂)₂)₂", "eV": {"r²SCAN+rVV10": -2.29, "HSE06-D3(BJ)": -2.13, "rev-vdW-DF2": -1.97, "RPBE": -1.2, "ωB97M-V": -2.24}, "agreement": "The 4 methods with dispersion agree on the sign, and span 0.32 eV, or 14% of r²SCAN+rVV10's value. RPBE, without dispersion, has the same sign as r²SCAN+rVV10."}, {"quantity": "energy to take up the last ligand from another reagent", "definition": "[the surface with 1 NMe₂ on its Ga atom and 1 F fewer] + Ga(NMe₂)₃ → [the surface with 2 NMe₂ on its Ga atom and 2 F fewer] + GaF(NMe₂)₂", "eV": {"r²SCAN+rVV10": -0.12, "HSE06-D3(BJ)": -0.22, "rev-vdW-DF2": -0.4, "RPBE": -0.23, "ωB97M-V": -0.21}, "agreement": "The 4 methods with dispersion agree on the sign, and span 0.28 eV, at least twice the size of r²SCAN+rVV10's value. RPBE, without dispersion, has the same sign as r²SCAN+rVV10."}, {"quantity": "energy of the whole removal from this site by that reagent", "definition": "[the starting surface] + 2 Ga(NMe₂)₃ → [the surface without its Ga atom and 3 F] + 3 GaF(NMe₂)₂", "eV": {"r²SCAN+rVV10": 4.06, "HSE06-D3(BJ)": 3.54, "rev-vdW-DF2": 3.03, "RPBE": 1.44, "ωB97M-V": 3.87}, "agreement": "The 4 methods with dispersion agree on the sign, and span 1.03 eV, or 25% of r²SCAN+rVV10's value. RPBE, without dispersion, has the same sign as r²SCAN+rVV10."}], "notes": ["In the search for the surface with 1 NMe₂ on its Ga atom and 1 F fewer, the learned potential met a form 0.15 eV below the given one, in which a ligand broke up or bonded to another atom than a metal's, and which DFT didn't calculate. That form was passed over, so the state may be metastable.", "In the search for the surface with 2 NMe₂ on its Ga atom and 2 F fewer, the learned potential met a form 2.43 eV below the given one, in which a ligand broke up or bonded to another atom than a metal's, and which DFT didn't calculate. That form was passed over, so the state may be metastable.", "With 2 NMe₂, the Ga atom has moved 3.9 Å from its site, and is already partly removed.", "The energies of leaving and removal are to the vacancy at the atom's own site. Adding the energy of healing gives them once its neighbours have moved."], "states": {"about": "All of these are r²SCAN+rVV10's, unless a key names another method. An atom's number is its place in the cell, and a bonded neighbour is any atom within about 1.3 times the sum of the covalent radii. A slab's gap and edges are those of the whole thin slab at its k-points, surface states and underside included, so they aren't the material's own. Where a molecule has no bound empty level, its LUMO is a state of its box. The dipole is the whole cell's, and is positive where its positive end is on top. Numbers differ from state to state. Positions are those of the reacting atom, its ligands and their bonded neighbours, or of the atoms around a vacancy, with the vacuum along +z.", "each": [{"state": "the starting surface", "formula": "Ga₄₈F₁₄₄", "bonded_neighbours_Å": {"Ga44": "F173 1.83, F96 1.84, F172 1.84, F171 1.85, F175 1.85"}, "bonds_that_tie_it_to_the_surface_Å": {"Ga44": [1.83, 1.84, 1.84, 1.85, 1.85]}, "bader_charges_e": {"Ga44": 2.23}, "gap_eV": {"r²SCAN+rVV10": 4.49, "HSE06-D3(BJ)": 6.03}, "band_edges_from_the_vacuum_eV": {"r²SCAN+rVV10": {"highest_filled": -10.25, "lowest_empty": -5.76}, "HSE06-D3(BJ)": {"highest_filled": -11.43, "lowest_empty": -5.4}}, "dipole_e_Å": 0.0, "positions_Å": "Ga44 1.17 7.77 14.68; F96 -0.48 7.32 15.37; F171 2.97 8.10 14.45; F172 1.01 9.45 15.44; F173 0.60 8.18 12.99; F175 1.55 5.98 14.48"}, {"state": "the surface with 1 NMe₂ on its Ga atom and 1 F fewer", "formula": "Ga₄₈C₂H₆NF₁₄₃", "other_starts_relaxed_by_dft_lie_higher_by_eV": [1.29, 1.4], "bonded_neighbours_Å": {"Ga44": "F171 1.89, F96 1.92, F174 1.93, F170 1.94, F172 1.97, N192 2.10"}, "bonds_that_tie_it_to_the_surface_Å": {"Ga44": [1.89, 1.92, 1.93, 1.94, 1.97]}, "ligands'_bonds_to_metal_atoms_Å": ["NMe₂: N192–Ga44 2.10, N192–Ga46 2.04"], "rise_from_its_starting_place_Å": 0.26, "bader_charges_e": {"Ga44": 2.12, "N192": -1.2, "sum over the ligands": -0.34}, "gap_eV": {"r²SCAN+rVV10": 3.5, "HSE06-D3(BJ)": 4.53}, "dipole_e_Å": 0.87}, {"state": "the surface with 2 NMe₂ on its Ga atom and 2 F fewer", "formula": "Ga₄₈C₄H₁₂N₂F₁₄₂", "other_starts_relaxed_by_dft_lie_higher_by_eV": [0.06, 0.91, 0.98, 0.99], "bonded_neighbours_Å": {"Ga44": "F96 1.75, F181 1.89, N200 1.92, N191 1.96"}, "bonds_that_tie_it_to_the_surface_Å": {"Ga44": [1.89]}, "ligands'_bonds_to_metal_atoms_Å": ["NMe₂: N191–Ga15 1.98, N191–Ga44 1.96", "NMe₂: N200–Ga16 2.01, N200–Ga44 1.92"], "rise_from_its_starting_place_Å": 2.48, "bader_charges_e": {"Ga44": 1.9, "N191": -1.23, "N200": -1.24, "sum over the ligands": -0.71}, "gap_eV": {"r²SCAN+rVV10": 3.74, "HSE06-D3(BJ)": 4.83}, "band_edges_from_the_vacuum_eV": {"r²SCAN+rVV10": {"highest_filled": -8.27, "lowest_empty": -4.53}, "HSE06-D3(BJ)": {"highest_filled": -8.99, "lowest_empty": -4.16}}, "dipole_e_Å": 1.5, "positions_Å": "Ga15 -2.63 7.78 14.99; Ga16 -2.57 4.14 14.98; Ga44 -1.01 5.78 17.16; F96 -0.71 6.03 18.87; F181 0.63 5.03 16.62; N191 -1.27 7.57 16.40; C192 -1.62 8.47 17.55; C193 0.11 7.94 15.92; H194 -1.63 9.51 17.21; H195 -0.88 8.37 18.34; H196 -2.61 8.21 17.94; H197 0.15 9.01 15.76; H198 0.34 7.42 14.99; H199 0.85 7.68 16.68; N200 -2.19 4.28 16.95; C201 -3.44 4.61 17.72; C202 -1.52 3.16 17.68; H203 -3.97 5.44 17.26; H204 -3.17 4.88 18.74; H205 -4.09 3.74 17.73; H206 -0.63 2.85 17.15; H207 -2.21 2.33 17.76; H208 -1.24 3.51 18.68"}, {"state": "HNMe₂", "formula": "C₂H₇N", "bonded_neighbours_Å": {"H1": "N2 1.01"}, "bader_charges_e": {"H1": 0.34, "N2": -1.03}}, {"state": "HF", "formula": "HF", "bonded_neighbours_Å": {"H1": "F2 0.92"}, "bader_charges_e": {"H1": 0.72, "F2": -0.72}}, {"state": "the surface without its Ga atom and 3 F", "formula": "Ga₄₇F₁₄₁", "other_starts_relaxed_by_dft_lie_higher_by_eV": [0.08, 0.1, 0.12, 0.19], "bonded_neighbours_Å": {"F170": "Ga40 1.77", "F172": "Ga44 1.72", "F95": "Ga15 1.73", "Ga47": "F180 1.72, F158 1.84, F173 1.89, F166 1.92, F76 1.93", "Ga44": "F172 1.72, F168 1.85, F169 1.89, F98 1.91, F171 1.92", "Ga45": "F179 1.72, F140 1.83, F127 1.86, F148 1.94, F167 1.97", "Ga31": "F174 1.86, F138 1.87, F141 1.90, F139 1.91, F137 1.92, F140 1.94"}, "gap_eV": {"r²SCAN+rVV10": 4.33, "HSE06-D3(BJ)": 5.87}, "dipole_e_Å": 0.64, "positions_Å": "Ga31 8.52 7.81 14.83; Ga44 1.09 4.17 14.93; Ga45 5.00 7.67 15.12; Ga47 1.45 11.27 14.92; F95 12.64 7.85 16.36; F170 0.66 8.26 12.97; F172 1.39 5.84 15.25"}, {"state": "GaF(NMe₂)₂", "formula": "GaC₄H₁₂N₂F", "bonded_neighbours_Å": {"Ga1": "F2 1.76, N3 1.79, N12 1.79"}, "bader_charges_e": {"Ga1": 1.75, "F2": -0.75, "N3": -1.28, "N12": -1.28}, "homo_lumo_gap_eV": {"r²SCAN+rVV10": 4.14, "HSE06-D3(BJ)": 4.95}, "positions_Å": "Ga1 9.15 8.13 9.51; F2 8.12 8.31 10.92; N3 8.23 8.06 7.98; C4 6.78 8.14 7.98; C5 8.79 7.90 6.65; H6 6.33 7.24 7.55; H7 6.44 9.00 7.39; H8 6.41 8.26 9.00; H9 8.42 6.99 6.17; H10 9.88 7.84 6.69; H11 8.52 8.75 6.01; N12 10.89 8.06 9.94; C13 11.32 8.15 11.32; C14 11.99 7.91 9.01; H15 10.45 8.26 11.98; H16 11.98 9.02 11.48; H17 11.87 7.26 11.63; H18 11.64 7.84 7.99; H19 12.58 7.01 9.23; H20 12.68 8.77 9.07"}, {"state": "GaF₃", "formula": "GaF₃", "bonded_neighbours_Å": {"Ga1": "F4 1.72, F2 1.72, F3 1.72"}, "bader_charges_e": {"Ga1": 2.07, "F4": -0.69}}, {"state": "the surface without its Ga atom and 3 F, with its other metal atoms free to change sites", "formula": "Ga₄₇F₁₄₁", "other_starts_relaxed_by_dft_lie_higher_by_eV": [0.74, 0.94, 0.95, 1.15, 1.26], "bonded_neighbours_Å": {"F172": "Ga45 1.95, Ga44 1.96", "Ga45": "F95 1.85, F170 1.86, F169 1.90, F172 1.95, F97 1.98, F96 1.99", "F169": "Ga45 1.90, Ga47 1.97", "F170": "Ga45 1.86, Ga40 1.89", "F95": "Ga45 1.85, Ga15 1.92", "Ga15": "F174 1.71, F179 1.89, F99 1.90, F177 1.91, F95 1.92", "Ga31": "F139 1.72, F138 1.84, F137 1.90, F166 1.91, F127 2.01", "Ga16": "F102 1.85, F101 1.87, F100 1.89, F177 1.90, F99 1.91, F98 1.93"}, "gap_eV": {"r²SCAN+rVV10": 4.44, "HSE06-D3(BJ)": 5.98}, "dipole_e_Å": 0.3}, {"state": "(GaF(NMe₂)₂)₂", "formula": "Ga₂C₈H₂₄N₄F₂", "other_starts_relaxed_by_dft_lie_higher_by_eV": [0.07], "bonded_neighbours_Å": {"Ga1": "F2 1.78, N3 1.82, N12 1.99, N23 2.00", "Ga21": "F22 1.77, N32 1.82, N12 2.00, N23 2.00"}, "bader_charges_e": {"Ga1": 1.8, "Ga21": 1.81, "F22": -0.76, "N32": -1.29}}, {"state": "Ga(NMe₂)₃", "formula": "GaC₆H₁₈N₃", "bonded_neighbours_Å": {"Ga1": "N11 1.81, N20 1.81, N2 1.81"}, "bader_charges_e": {"Ga1": 1.65, "N20": -1.27}}]}, "run_times": ["r²SCAN+rVV10 relaxation in our DFT code, with the learned potential PET-MAD choosing the steps, 23 runs (188 to 208 atoms): 59 to 1,811 s each on 16 vCPUs (AMD EPYC, AMD EPYC 9755, Intel Xeon).", "r²SCAN+rVV10 single point in our DFT code, with a search for lower electronic states, 23 runs (188 to 208 atoms): 98 to 1,128 s each on 16 vCPUs (AMD EPYC, AMD EPYC 9755, AMD EPYC 9R45, Intel Xeon).", "search for low forms with the learned potential PET-MAD and D3(BJ), 7 runs (188 to 208 atoms): 2,524 to 5,098 s each on 16 vCPUs (AMD EPYC, Intel Xeon).", "search for low forms with the learned potential PET-MAD and D3(BJ) (192 atoms): 2,441 s on 32 vCPUs (Intel Xeon).", "rev-vdW-DF2 single point in our DFT code, with a search for lower electronic states, 5 runs (188 to 208 atoms): 71 to 242 s each on 16 vCPUs (AMD EPYC, AMD EPYC 9755, Intel Xeon).", "RPBE single point in our DFT code, with a search for lower electronic states, 5 runs (188 to 208 atoms): 50 to 179 s each on 16 vCPUs (AMD EPYC, AMD EPYC 9755).", "HSE06-D3(BJ) single point in our DFT code, with a search for lower electronic states, 2 runs (188 to 192 atoms): 20 to 21 s each on one H200.", "ωB97M-V single point in our DFT code, with a search for lower electronic states (192 atoms): 58 s on one H200.", "HSE06-D3(BJ) single point in our DFT code, with a search for lower electronic states, 3 runs (188 to 208 atoms): 21 to 29 s each on one H100.", "ωB97M-V single point in our DFT code, with a search for lower electronic states, 4 runs (188 to 208 atoms): 59 to 73 s each on one H100.", "search for a molecule's low forms with the learned potential OrbMol-v2, 6 runs (2 to 39 atoms): 16 to 245 s each on 8 vCPUs (AMD EPYC, Intel Xeon).", "r²SCAN+rVV10 relaxation of a molecule in our DFT code, with the learned potential OrbMol-v2 choosing the steps, 7 runs (2 to 40 atoms): 12 to 172 s each on 16 vCPUs (AMD EPYC, Intel Xeon).", "r²SCAN+rVV10 single point of a molecule in our DFT code, with a search for lower electronic states, 3 runs (2 to 10 atoms): 29 to 39 s each on 8 vCPUs (AMD EPYC).", "rev-vdW-DF2 single point of a molecule in our DFT code, with a search for lower electronic states, 3 runs (2 to 10 atoms): 18 to 26 s each on 8 vCPUs (AMD EPYC).", "RPBE single point of a molecule in our DFT code, with a search for lower electronic states, 3 runs (2 to 10 atoms): 9 to 13 s each on 8 vCPUs (AMD EPYC).", "HSE06-D3(BJ) single point of a molecule in our DFT code, with a search for lower electronic states, 3 runs (2 to 10 atoms): 19 to 29 s each on 8 vCPUs (AMD EPYC).", "ωB97M-V single point of a molecule in our DFT code, with a search for lower electronic states, 3 runs (2 to 10 atoms): 61 to 83 s each on 8 vCPUs (AMD EPYC).", "r²SCAN+rVV10 single point of a molecule in our DFT code, with a search for lower electronic states, 4 runs (20 to 40 atoms): 36 to 149 s each on 16 vCPUs (AMD EPYC, Intel Xeon).", "rev-vdW-DF2 single point of a molecule in our DFT code, with a search for lower electronic states, 3 runs (20 to 40 atoms): 24 to 48 s each on 16 vCPUs (AMD EPYC).", "RPBE single point of a molecule in our DFT code, with a search for lower electronic states, 3 runs (20 to 40 atoms): 15 to 29 s each on 16 vCPUs (AMD EPYC).", "HSE06-D3(BJ) single point of a molecule in our DFT code, with a search for lower electronic states, 2 runs (20 to 28 atoms): 13 to 15 s each on one H200.", "ωB97M-V single point of a molecule in our DFT code, with a search for lower electronic states, 2 runs (20 to 28 atoms): 17 to 29 s each on one H200.", "HSE06-D3(BJ) single point of a molecule in our DFT code, with a search for lower electronic states (40 atoms): 238 s on 16 vCPUs (Intel Xeon).", "a run of our DFT code that needed more memory (40 atoms): 137 s on 16 vCPUs (AMD EPYC).", "ωB97M-V single point of a molecule in our DFT code, with a search for lower electronic states (40 atoms): 467 s on 32 vCPUs (AMD EPYC 9755).", "r²SCAN+rVV10 single point of the bulk crystal in our DFT code, with a search for lower electronic states (8 atoms): 5 s on 16 vCPUs (AMD EPYC).", "rev-vdW-DF2 single point of the bulk crystal in our DFT code, with a search for lower electronic states (8 atoms): 5 s on 16 vCPUs (AMD EPYC).", "RPBE single point of the bulk crystal in our DFT code, with a search for lower electronic states (8 atoms): 4 s on 16 vCPUs (AMD EPYC).", "HSE06-D3(BJ) single point of the bulk crystal in our DFT code, with a search for lower electronic states (8 atoms): 56 s on 16 vCPUs (AMD EPYC).", "ωB97M-V single point of the bulk crystal in our DFT code, with a search for lower electronic states (8 atoms): 18 s on one H200."]}